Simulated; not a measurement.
{"formula": "TlMnInBr4", "space_group": "P2_1/m", "property": "relaxed structure and formation energy", "method": {"name": "r²SCAN+U+rVV10 (U = 1.7 eV on Mn)", "program": "our DFT code", "known_error": "On oxides and halides with a U in our tests, it missed measured formation enthalpies by 0.03 eV per atom and volumes by 2% on average. Its competing phases and elements may have used any of our builds. Put on one zero, their energies agreed within 0.13 meV per atom in nine of ten, but about one magnetic run in fifty ended in another state."}, "notes": ["A learned potential took the relaxation's first steps, and DFT finished it. No distortion of lower symmetry was looked for, except any that an order of spins or orbitals brings, so the crystal may be unstable against one.", "The values with spin–orbit coupling rest on a further run, with no atom moved and the spins started along c. All the others leave it out. In our tests on six compounds, our DFT code and VASP differed by 0.01 eV per atom on average in the coupling's effect on the formation energy.", "The hull is built from a list of measured and predicted phases of these elements, in the same method. Most of those were relaxed by a learned potential and then loosely by DFT, which in a few left the potential's cell as it was.", "The energies of the metals with a U, and of O₂, F₂ and Cl₂, each have a shift that is fitted to measured formation enthalpies.", "A label such as Br1 counts that element's sites, in the structure's order.", "Our list of phases has no other structure of this formula, so none was compared.", "Its gap is called direct or indirect in the zone of the magnetic cell, which is twice as large as the crystal's primitive cell and folds its bands.", "In our tests on five chlorides and bromides, the gap in r²SCAN with a U was up to 1.5 eV too narrow.", "With spin–orbit coupling a gap in r²SCAN+U+rVV10 is usually too narrow, so it needn't be nearer the real one than the gap without.", "r²SCAN+U+rVV10 can choose the wrong magnetic order, or give one to a crystal that really has none."], "caution": "Some of these results are doubtful; see the notes after them.", "values": {"formation_energy_eV_per_atom": -0.976, "energy_above_hull_meV_per_atom": 64, "band_gap_eV": 3.11, "gap_is_direct": false, "least_direct_gap_eV": 3.22, "density_g_per_cm3": 5.03, "volume_Å3_per_atom": 32.73, "magnetic_order": "antiferromagnetic", "kind_of_order_is_decided_in_this_method": true, "net_moment_μB_per_formula_unit": 0.0, "formation_energy_with_spin_orbit_eV_per_atom": -0.946, "band_gap_with_spin_orbit_eV": 2.87, "dimensions_of_bonding": 3, "is_polar": false, "nearest_neighbours_Å": {"Mn–Br": 2.48, "In–Br": 3.23, "Tl–Br": 3.27}, "neighbours": {"Tl": "8 Br (6 at 3.27 to 3.45 and 2 at 3.88 Å) and 2 Mn at 3.81 and 3.91 Å [1 more Br at 4.05 Å]", "Mn": "4 Br (1 at 2.48, 1 at 2.49 and 2 at 2.51 Å) [MnBr₄ tetrahedron, angles 98 to 115°]", "In": "8 Br (6 at 3.23 to 3.41 and 2 at 3.84 Å)", "Br1": "1 Mn at 2.48 Å, 3 In (1 at 3.23 and 2 at 3.84 Å) and 1 Tl at 3.27 Å", "Br2": "1 Mn at 2.49 Å, 3 Tl (1 at 3.36 and 2 at 3.88 Å) and 1 In at 3.41 Å", "Br3": "1 Mn at 2.51 Å, 2 In at 3.27 and 3.39 Å and 2 Tl at 3.40 and 3.45 Å"}, "shortest_distances_of_other_pairs_Å": {"Mn–In": 3.94}, "lowest_mixture_of_other_formulas": [{"formula": "TlMnBr3", "space_group": "Pnma", "share_of_atoms": 0.714, "formation_energy_eV_per_atom": -1.159, "structure_is_by_analogy": true}, {"formula": "InBr", "space_group": "Cmcm", "share_of_atoms": 0.286, "formation_energy_eV_per_atom": -0.741, "structure_is_from": "the Materials Project"}], "energy_above_that_mixture_meV_per_atom": 64}, "structure": {"cell": {"a": 7.143, "b": 7.34, "c": 9.249, "beta": 109.08}, "sites": [["Tl", "2e", 0.2057, 0.25, 0.042], ["Mn", "2e", 0.7846, 0.25, 0.2097], ["In", "2e", 0.2691, 0.25, 0.5693], ["Br", "2e", 0.5652, 0.25, 0.3696], ["Br", "2e", 0.6074, 0.25, 0.9283], ["Br", "4f", -0.0271, 0.0085, 0.7199]], "relaxed_in": "r²SCAN+U+rVV10 (U = 1.7 eV on Mn)", "before_relaxation": {"source": "a calculated one from the Alexandria database", "space_group": "P2_1/m", "cell": {"a": 7.553, "b": 7.643, "c": 9.17, "beta": 108.3}, "sites": [["Tl", "2e", 0.2198, 0.25, 0.0525], ["Mn", "2e", 0.7696, 0.25, 0.2021], ["In", "2e", 0.254, 0.25, 0.5638], ["Br", "2e", 0.5714, 0.25, 0.3728], ["Br", "2e", 0.5873, 0.25, 0.9243], ["Br", "4f", 0.0058, 0.002, 0.7327]]}}, "notes_on_the_results": {"notes": ["Through its 8 Br, Tl shares faces with 2 In, edges with 4 Tl, 4 Mn and 2 In, and corners with 2 Tl and 4 In. Through its 4 Br, Mn shares edges with 4 Tl and 3 In, and corners with 2 In. Through its 8 Br, In shares faces with 2 Tl, edges with 2 Tl, 3 Mn and 4 In, and corners with 4 Tl, 2 Mn and 2 In.", "The formation energy is relative to hcp Tl, Mn's fitted energy, fcc In and solid Br₂.", "Occupations of the d shells' natural orbitals, out of 1 for each spin, with U = 1.7 eV on Mn: Mn, majority 1.00 × 2, 0.99 × 3 and minority 0.08 × 3, 0.04 × 2.", "Its band edges weren't searched for again with spin–orbit coupling, so its gap with that may be too wide."]}, "run_times": {"relaxation_and_ground_state": ["The learned potential PET-OMat, first guess at the structure, which DFT may not use (14 atoms): 9 s on 4 vCPUs (AMD EPYC).", "Our DFT code, r²SCAN+U+rVV10 single point, 9 runs (spin-polarised): from 5 s (14 atoms, 3×3×3 k-mesh) to 14 s (28 atoms, 12 k-points, light settings) on 16 vCPUs, summing to 75 s.", "Our DFT code, r²SCAN+U+rVV10 single point, 4 runs (14 atoms, 24 k-points, spin-polarised, light settings): 17 to 23 s each on 4 vCPUs (Intel Xeon), summing to 77 s.", "Our DFT code, r²SCAN+U+rVV10 relaxation, 3 runs (spin-polarised): from 17 s (14 atoms, 90 k-points, 2 steps) to 47 s (28 atoms, 45 k-points, 2 steps) on 16 vCPUs (Intel Xeon), summing to 83 s.", "Our DFT code, r²SCAN+U+rVV10 single point with band energies, 4 runs (28 atoms, spin-polarised): from 16 s (9 k-points, bands at 12 k-points) to 2.2 min (45 k-points, bands at 78 k-points) on 16 vCPUs, summing to 6.2 min.", "Our DFT code, r²SCAN+U+rVV10+SOC single point with band energies (28 atoms, 9 k-points, bands at 12 k-points): 64 s on 16 vCPUs (Intel Xeon).", "Together these used 2.7 vCPU-hours."]}}